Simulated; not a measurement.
{"formula": "K3In3RuO8", "space_group": "R-3m", "property": "Bader charges", "method": {"name": "r²SCAN, with Bader's analysis of the density", "program": "our DFT code", "known_error": "In our tests on over 100 crystals, our DFT code's and VASP's mean charges of an element differed by 0.01 e in the median, and by about 0.3 e at most, in perchlorates, where our DFT code's match a calculation with all the electrons."}, "notes": ["Sites are numbered by element in the order of the structure's list, and are given only where an element's atoms differ by 0.05 e or more.", "A Bader charge is not an oxidation state: in a salt it's usually smaller, and in an alloy it also counts how the atoms share the space.", "Our own script averages the atoms' charges, and gives any maximum of the density on a bond between two like atoms of a non-metal or metalloid to those atoms.", "The remaining notes are on the crystal's structure and ground state.", "r²SCAN can choose the wrong magnetic order, or give one to a crystal that really has none."], "caution": "The crystal's structure or ground state is in some doubt; see the notes after the results.", "structure": {"cell": {"a": 6.496, "c": 18.449}, "sites": [["K", "9d", 0.5, 0, 0.5], ["In", "9e", 0.5, 0, 0], ["Ru", "3a", 0, 0, 0], ["O", "6c", 0, 0, 0.2725], ["O", "18h", 0.1549, 0.8451, 0.0574]], "relaxed_in": "r²SCAN", "starting_structure": "a calculated one from the Alexandria database"}, "values": {"mean_charges_e": {"K": 0.84, "In": 1.89, "Ru": 1.81, "O": -1.25}, "charges_of_unlike_sites_e": {"O1": -1.33, "O2": -1.22}, "mean_basin_volumes_Å3": {"K": 18.2, "In": 12.4, "Ru": 11.4, "O": 14.5}}, "ground_state": {"method": "r²SCAN", "program": "our DFT code", "energy_above_hull_meV_per_atom": 21, "magnetic_order": "ferromagnetic", "kind_of_order_is_decided_in_this_method": false}, "notes_on_the_results": {"notes": ["The basins leave out 2% of the cell, where the density is under 0.001 electrons per bohr³.", "The remaining notes are on the crystal's structure and ground state.", "The magnetic order is undecided, since the lowest states are too close to rank with confidence.", "The gap depends on the order: in r²SCAN and on the same k-points, another state, with opposed spins and no net moment, has a gap that is 0.07 eV wider.", "Without a U, the gap in r²SCAN of a compound with moments on an open d shell can be several times too narrow.", "The ground state leaves out spin–orbit coupling, which is strong on Ru, and can change or remove the moments, and with them the order and any gap."]}, "run_times": {"this_property": ["Our DFT code, r²SCAN single point with Bader charges (15 atoms, 200 k-points, spin-polarised): 20 s on 16 vCPUs (Intel Xeon)."]}}